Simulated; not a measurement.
{"formula": "Ru2CrGe", "space_group": "Fm-3m", "property": "refractive index and optical absorption", "method": {"name": "r²SCAN by independent particles, moved to HSE06's gap, without excitons, local fields, phonons or spin–orbit coupling", "program": "dft"}, "notes": ["Optical spectrum by independent particles, in the DFT code with r²SCAN, without excitons, local fields, phonons or spin–orbit coupling. Every transition is moved up by 0.21 eV, which makes the least direct gap 0.35 eV, as in HSE06. That is also its band gap.", "HSE06 can open a false gap in a magnetic chalcogenide, pnictide or intermetallic compound of V, Cr, Fe, Co or Ni that is really a metal, or make a real gap far too wide: in one of our tests three times the measured one.", "The remaining notes are on the crystal's structure and ground state.", "r²SCAN can choose the wrong magnetic order, or give one to a crystal that really has none."], "caution": "Some of these results are doubtful; see the notes after them.", "structure": {"cell": {"a": 5.964}, "sites": [["Ru", "8c", 0.25, 0.25, 0.25], ["Cr", "4a", 0, 0, 0], ["Ge", "4b", 0.5, 0.5, 0.5]], "relaxed_in": "r²SCAN", "starting_structure": "a calculated one from the Materials Project"}, "values": {"refractive_index_at_589_nm": null, "onset_of_direct_absorption_at_1_per_μm_eV": null}, "ground_state": {"method": "r²SCAN", "program": "dft", "energy_above_hull_meV_per_atom": 0, "magnetic_order": "antiferromagnetic"}, "notes_on_the_results": {"notes": ["The unshifted direct gap is under 0.15 eV. The dipoles grow as one over that gap, and a shift doesn't shrink them, so the absorption near the edge can be far too high. So none of the figures in these notes is given as a value.", "The transition across r²SCAN's least direct gap is forbidden or nearly so: its Kane energy 2|p|²/m is under 0.01 eV. The first one at that point whose mean Kane energy is 1 eV or more lies 0.72 eV higher.", "Averaged over polarisations, absorption reaches 1 per μm (10⁴ cm⁻¹) at 0.91 eV, which is 0.56 eV above the band gap of 0.35 eV, and 10 per μm at 1.37 eV. At 589 nm (2.10 eV) it is 62 per μm. Direct absorption that is under 1 per μm, but can still matter in a thick piece, begins at the least direct gap of 0.35 eV.", "The polarisations' onsets lie close together: their spread, from where one reaches 1 per μm to where all do, is 0.07 eV.", "Up to 7 eV, the mean ε₂ has a peak of 37 at 2.5 eV.", "With the ions held, the mean permittivity is 29.99 in the static limit, for a long-wave index of 5.48 and a birefringence of 0.062. At 589 nm the mean refractive index is 5.75, with a birefringence of 0.490. That photon's energy lies above the direct gap, so the index there is the real part of a complex one, and can change fast with the wavelength. The mean index doesn't rise from 656 nm to 486, where it is 6.38 and 5.35, so it has no Abbe number.", "Sunlight (AM1.5G) offers 67.9 mA/cm² above the band gap of 0.35 eV, of which a film 500 nm thick on a mirror, with no reflection at its front, absorbs 53.1. With only the radiative loss of a perfect absorber with that gap, the film's efficiency would be 5.3%.", "The shift exceeds the gap that it corrects, so the strength of the absorption near the edge is uncertain. In a magnet one shift for all transitions is crude, and those within an ion's own shell, which colour many such crystals, are missing. Its magnetic order, with its orbitals, has less symmetry than the given structure, and so adds to any difference between polarisations. Domains, or warmth, would average that part out.", "The order of its spins splits polarisations that the given structure makes alike, so the spread of the onsets is unsure, and the birefringence may owe something to that order.", "The remaining notes are on the crystal's structure and ground state.", "Calculated moments can open a gap as narrow as this crystal's in one that is really a metal, as r²SCAN's do in TaSe₂, though a real gap may also be wider."], "on_the_method": {"known_error": "Our tests don't cover a spectrum that fails its checks."}}, "run_times": {"this_property": ["HSE06 single point with band energies, 3 runs (16 atoms, 32 k-points, bands at 4 k-points, spin-polarised): 44 to 65 s each on 16 vCPUs (AMD EPYC), summing to 2.9 min.", "HSE06 single point (16 atoms, 32 k-points, spin-polarised): 94 s on 16 vCPUs (AMD EPYC).", "r²SCAN single point with independent-particle optics, 2 runs (16 atoms, 1,024 k-points, spin-polarised): 87 s (1 k-point for the optics, 79 empty bands) and 22 min (107 empty bands) on 16 vCPUs (AMD EPYC).", "Together these used 7.5 vCPU-hours."]}}